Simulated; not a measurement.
{"formula": "HfNiSi", "space_group": "Pnma", "property": "Raman spectrum", "method": {"name": "harmonic modes at Γ, from force constants by perturbation theory in r²SCAN", "program": "The DFT code, with our own scripts for the modes and their symmetries", "known_error": "In our tests on 8 metals, half of 23 measured Raman lines were met within 2.1%, but three were 13 to 15% off."}, "notes": ["Only a few kinds of bond are examined in naming a mode's motion, so it may also stretch others.", "The lines' areas aren't calculated.", "The k-points can move a metal's low modes far: in our tests a denser mesh raised one by half in one metal, and made a large imaginary one real in another.", "The values leave out spin–orbit coupling."], "caution": "Some of these results are doubtful; see the notes after them.", "values": {"lines_allowed_by_symmetry": 18, "strongest_line_cm-1": null, "strongest_line_percent_of_area": null, "strongest_line_efficiency_1e-9_per_cm_per_sr": null, "total_efficiency_1e-9_per_cm_per_sr": null, "lines": [{"frequency_cm-1": 110, "symmetry": "B1g", "kinetic_energy_and_motion": "Hf 93%"}, {"frequency_cm-1": 117, "symmetry": "Ag", "kinetic_energy_and_motion": "Hf 89%"}, {"frequency_cm-1": 124, "symmetry": "Ag", "kinetic_energy_and_motion": "Hf 91%"}, {"frequency_cm-1": 132, "symmetry": "B2g", "kinetic_energy_and_motion": "Hf 92%"}, {"frequency_cm-1": 140, "symmetry": "B3g", "kinetic_energy_and_motion": "Hf 100%"}, {"frequency_cm-1": 159, "symmetry": "B2g", "kinetic_energy_and_motion": "Hf 94%"}, {"frequency_cm-1": 178, "symmetry": "B3g", "kinetic_energy_and_motion": "Ni 90%"}, {"frequency_cm-1": 182, "symmetry": "Ag", "kinetic_energy_and_motion": "Ni 88%"}, {"frequency_cm-1": 183, "symmetry": "B1g", "kinetic_energy_and_motion": "Ni 92%"}, {"frequency_cm-1": 186, "symmetry": "B2g", "kinetic_energy_and_motion": "Ni 93%"}, {"frequency_cm-1": 202, "symmetry": "Ag", "kinetic_energy_and_motion": "Ni 93%"}, {"frequency_cm-1": 214, "symmetry": "B2g", "kinetic_energy_and_motion": "Ni 98%"}, {"frequency_cm-1": 329, "symmetry": "Ag", "kinetic_energy_and_motion": "Si 87%; stretches Ni–Si"}, {"frequency_cm-1": 337, "symmetry": "B2g", "kinetic_energy_and_motion": "Si 93%; stretches Ni–Si"}, {"frequency_cm-1": 380, "symmetry": "B2g", "kinetic_energy_and_motion": "Si 98%; stretches Ni–Si"}, {"frequency_cm-1": 384, "symmetry": "Ag", "kinetic_energy_and_motion": "Si 91%; stretches Ni–Si"}, {"frequency_cm-1": 399, "symmetry": "B3g", "kinetic_energy_and_motion": "Si 90%; stretches Ni–Si"}, {"frequency_cm-1": 405, "symmetry": "B1g", "kinetic_energy_and_motion": "Si 89%; stretches Ni–Si"}], "optical_modes_by_where_symmetry_allows_them": {"Raman": "6Ag + 3B1g + 6B2g + 3B3g", "infrared": "5B1u + 2B2u + 5B3u", "neither Raman nor infrared": "3Au"}}, "structure": {"cell": {"a": 6.393, "b": 3.771, "c": 7.18}, "sites": [["Hf", "4c", 0.0166, 0.25, 0.1856], ["Ni", "4c", 0.1399, 0.25, 0.5616], ["Si", "4c", 0.2725, 0.25, 0.8859]], "relaxed_in": "r²SCAN", "starting_structure": "a calculated one from the Materials Project"}, "ground_state": {"method": "r²SCAN", "program": "dft", "energy_above_hull_meV_per_atom": 0, "magnetic_order": "none"}, "notes_on_the_results": {"notes": ["In r²SCAN the crystal has no gap, so any laser would be in resonance.", "A separate calculation of its harmonic spectrum, by frozen waves, found no imaginary mode at its own wavevectors.", "The remaining notes are on the crystal's structure and ground state.", "Learned potentials relaxed some other structures of this formula and put them higher, and DFT didn't calculate them, so one may still be lower."]}, "run_times": {"this_property": ["r²SCAN DFPT Γ-point phonons with their ground state (12 atoms, 500 k-points): 58 min on 16 vCPUs (Intel Xeon)."]}}